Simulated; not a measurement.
{"formula": "HfSb", "space_group": "P6_3/mmc", "property": "plasma frequency and Fermi velocity", "method": {"name": "r²SCAN", "program": "The DFT code and BoltzTraP2 26.3.1", "known_error": "In our tests on 28 metals, its plasma frequencies missed the measured ones by 13% in the median and were mostly too high, most of all in the magnets Fe and FeSn, at 1.7 and 2.6 times the measured."}, "notes": ["BoltzTraP2 interpolated the bands from 1056 irreducible k-points. The sums over the Fermi surface are at 300 K, without spin–orbit coupling. The plasma frequency is Drude's, unscreened. All electrons are taken to have one mean free path λ, which isn't calculated. Correlations that make electrons heavier are left out."], "values": {"plasma_frequency_eV": 3.6, "rms_fermi_velocity_1e5_m_per_s": 4.83, "resistivity_times_mean_free_path_1e-16_ohm_m2": 19.6, "lowest_plasma_frequency_eV": 2.56, "highest_plasma_frequency_eV": 5.08, "resistivity_times_mean_free_path_along_best_axis_1e-16_ohm_m2": 10.7, "resistivity_times_mean_free_path_along_worst_axis_1e-16_ohm_m2": 33.4}, "structure": {"cell": {"a": 4.193, "c": 6.524}, "sites": [["Hf", "2a", 0, 0, 0], ["Sb", "2c", "1/3", "2/3", 0.25]], "relaxed_in": "r²SCAN", "starting_structure": "a calculated one from the Alexandria database"}, "ground_state": {"method": "r²SCAN", "program": "dft", "energy_above_hull_meV_per_atom": 31, "magnetic_order": "none"}, "notes_on_the_results": {"notes": ["The plasma frequency is 2.56 eV in the ab plane and 5.08 along c, with a root mean square of 3.60. On their own k-mesh, these sums have 0.53 states per eV and atom at the Fermi level.", "The resistivity times λ is 33.4 × 10⁻¹⁶ Ω m² in the ab plane and 10.7 along c, with a harmonic mean of 19.6.", "The remaining notes are on the crystal's structure and ground state.", "The crystal lies 31 meV per atom above another structure of this formula, one from the Materials Project in space group Cmcm."]}, "run_times": {"this_property": ["r²SCAN single point with band energies, 6 runs (4 atoms, 600 k-points): from 16 s (bands at 64 k-points) to 21 s (bands at 416 k-points) on 4 vCPUs (Intel Xeon), summing to 1.8 min.", "r²SCAN single point with band energies (4 atoms, 600 k-points, bands at 1,056 k-points): 16 s on 16 vCPUs (Intel Xeon).", "BoltzTraP2, band interpolation and Boltzmann transport, 4 runs (4 atoms, 7 bands): from 10 s (64 irreducible k-points) to 35 s (1,056 irreducible k-points) on 4 vCPUs (AMD EPYC), summing to 76 s.", "Together these used 17 vCPU-minutes."]}}